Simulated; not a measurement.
{"formula": "RbAuSe", "space_group": "Cmcm", "property": "dielectric response", "method": {"name": "r²SCAN perturbation theory for the field, and r²SCAN+rVV10 finite displacements for the vibrations, at 0 K", "program": "dft", "known_error": "In our tests against measurements, in r²SCAN, electronic permittivities under 5, in transition metals' compounds, were typically 10% off (4 crystals), and static ones under 20 were 4% off (85, mostly measured at room temperature)."}, "notes": ["The indices and the reflectance, at normal incidence, hold well below the gap and above the vibrations, and the polarisability is by Clausius and Mossotti's relation. A single permittivity is a mean over directions, and the single index and the reflectance follow from the mean electronic permittivity. The principal indices are listed lowest first, and the birefringence is their spread.", "Tensors have x along a and y in the plane of a and b, and a Born tensor is that of the atom at its site's listed position, with a row for each direction of the field.", "The listed frequencies are harmonic, at Γ and transverse, with each degenerate set given once. Stability away from Γ wasn't calculated.", "The values leave out spin–orbit coupling.", "The remaining notes are on the crystal's structure and ground state.", "The gap in r²SCAN+rVV10 is typically 20 to 30% too narrow, by our tests.", "With spin–orbit coupling a gap in r²SCAN+rVV10 is usually too narrow, so it needn't be nearer the real one than the gap without."], "caution": "Some of these results are doubtful; see the notes after them.", "values": {"static_permittivity": 7.27, "electronic_permittivity": 4.58, "ionic_permittivity": 2.69, "refractive_index": 2.14, "principal_refractive_indices": [1.884, 2.123, 2.385], "birefringence": 0.501, "reflectance_below_the_gap": 0.132, "electronic_polarisability_Å3_per_formula_unit": 12.2, "static_permittivity_tensor": [[5.31, 0, 0], [0, 6.98, 0], [0, 0, 9.53]], "electronic_permittivity_tensor": [[3.55, 0, 0], [0, 4.51, 0], [0, 0, 5.69]], "born_charges_e": [{"site": "Rb", "mean": 1.26, "tensor": [[1.3, 0, 0], [0, 1.32, 0], [0, 0, 1.18]]}, {"site": "Au", "mean": 0.15, "tensor": [[-0.57, 0, 0], [0, 0.36, -0.67], [0, -1.19, 0.66]]}, {"site": "Se", "mean": -1.41, "tensor": [[-0.72, 0, 0], [0, -1.67, 0], [0, 0, -1.84]]}], "infrared_active_frequencies_cm-1": [54, 65, 66, 67, 83, 123, 222, 235], "permittivity_that_each_adds": [0.96, 0.36, 0.14, 0.15, 0.59, 0.22, 0.17, 0.1], "other_optical_frequencies_cm-1": [19, 46, 73, 78, 112, 192, 203], "highest_polar_longitudinal_frequency_cm-1": 243}, "structure": {"cell": {"a": 6.719, "b": 8.348, "c": 6.688}, "sites": [["Rb", "4c", 0, 0.3686, 0.25], ["Au", "4a", 0, 0, 0], ["Se", "4c", 0, 0.788, 0.25]], "relaxed_in": "r²SCAN+rVV10", "starting_structure": "a measured one from the Crystallography Open Database"}, "ground_state": {"method": "r²SCAN+rVV10", "program": "dft", "energy_above_hull_meV_per_atom": 0, "magnetic_order": "none"}, "notes_on_the_results": {"notes": ["Of the 2.69 that the ions add to the mean permittivity, 0.96 comes from the vibration at 54 cm⁻¹ (kinetic energy 55% Rb, 29% Au and 16% Se), 0.59 from that at 83 cm⁻¹ (74% Rb and 22% Au) and 0.36 from that at 65 cm⁻¹ (45% Rb, 43% Au and 12% Se). The polar vibrations' mean frequency, weighted by what each adds and taken over inverse squares, is 67 cm⁻¹.", "The lowest optical vibration's kinetic energy is 52% Se and 48% Rb, and the highest one's 58% Se and 42% Au.", "The lowest frequency is too near zero to tell whether the crystal would distort, since for such a vibration a real one under 20 cm⁻¹ can't be told from an imaginary one.", "The structure's symmetry forbids piezoelectricity."]}, "run_times": {"this_property": ["r²SCAN+rVV10 finite-difference Γ-point phonons with their ground state (6 atoms, 72 k-points): 28 s on 16 vCPUs (Intel Xeon).", "r²SCAN DFPT permittivity and Born charges with their ground state (6 atoms, 72 k-points, further k-points of its own for the field's response): 23 s on 4 vCPUs (Intel Xeon 6975P-C).", "Together these used 9.0 vCPU-minutes."]}}